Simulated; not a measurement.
{"formula": "NaMg2(SO3)2(OH)·H2O", "space_group": "P-1", "property": "one free layer's structure and bands, and the energy to peel it off the crystal", "method": {"name": "r²SCAN+rVV10, with HSE06 for the gap that is marked so", "program": "dft", "known_error": "In our tests its exfoliation energies lay within the wide scatter of measurements for three crystals and 35% under the one measurement for a fourth, the gaps of 11 monolayers were on average a fifth narrower than tunnelling spectra give on a substrate (which itself narrows them), and the ionisation energies of three dichalcogenides were within 0.15 eV of the usual values on a substrate, so that with the narrow gaps their affinities came out 0.4 to 0.6 eV too large, while wide-gap BN's ionisation energy was 1.5 eV too small. Those tests were all without HSE06."}, "notes": ["The layers touch through hydrogen atoms and may be held by hydrogen bonds, which hold none of the crystals in our tests.", "The layer's values leave out spin–orbit coupling.", "The shortest contact between the crystal's layers is H–O.", "The layer was relaxed with about 14 Å of vacuum between its images, keeping its symmetry, and wasn't tested for distortions or unstable vibrations. Its cell is converged to about 0.3% by its stress, with any steps made between relaxations in fixed cells.", "The space group and the ground state are the bulk crystal's, as are the sizes of the errors in the later notes, though their warnings about the method hold for the layer too.", "The remaining notes are on the crystal's structure and ground state.", "The gap in r²SCAN+rVV10 is typically 20 to 30% too narrow, by our tests."], "caution": "Some of these results are doubtful; see the notes after them.", "values": {"exfoliation_energy_meV_per_Å2": 36.0, "exfoliation_energy_meV_per_atom": 59, "exfoliation_energy_without_relaxing_the_layer_meV_per_Å2": 43.3, "layer_band_gap_eV": 4.92, "layer_gap_is_direct": true, "layer_valence_top_at": "Γ", "layer_conduction_bottom_at": "Γ", "layer_band_gap_hse06_eV": 5.46, "layer_ionisation_energy_eV": 5.65, "layer_electron_affinity_eV": 0.73, "layer_magnetic_order": "none", "layer_thickness_between_outermost_nuclei_Å": 7.35, "layer_strain_when_freed_percent": {"least": -1.9, "greatest": -0.1}, "layer_spacing_in_the_crystal_Å": 6.65, "shortest_contact_between_layers_Å": 1.75}, "structure": {"free_layer": {"layer_group_in_its_standard_setting": "p-1", "cell": {"a": 6.272, "b": 8.662, "gamma": 109.91}, "columns": ["element", "x", "y", "height_Å"], "atoms": [["Na", 0.9438, 0.346, -1.204], ["Na", 0.0562, 0.654, 1.204], ["Mg", 0.5775, 0.6372, -1.162], ["Mg", 0.0, 0.0, 0.0], ["Mg", 0.5, 0.0, 0.0], ["Mg", 0.4225, 0.3628, 1.162], ["H", 0.6123, 0.531, -3.675], ["H", 0.4347, 0.6147, -3.453], ["H", 0.7195, 0.9338, -1.914], ["H", 0.2805, 0.0662, 1.914], ["H", 0.5653, 0.3853, 3.453], ["H", 0.3877, 0.469, 3.675], ["S", 0.3774, 0.2503, -1.988], ["S", 0.0996, 0.7241, -1.796], ["S", 0.9004, 0.2759, 1.796], ["S", 0.6226, 0.7497, 1.988], ["O", 0.5944, 0.6306, -3.351], ["O", 0.2576, 0.6237, -1.802], ["O", 0.5244, 0.1475, -1.655], ["O", 0.1318, 0.1509, -1.636], ["O", 0.8808, 0.599, -1.242], ["O", 0.7002, 0.8868, -1.029], ["O", 0.4434, 0.3862, -0.895], ["O", 0.1807, 0.8435, -0.594], ["O", 0.8193, 0.1565, 0.594], ["O", 0.5566, 0.6138, 0.895], ["O", 0.2998, 0.1132, 1.029], ["O", 0.1192, 0.401, 1.242], ["O", 0.8682, 0.8491, 1.636], ["O", 0.4756, 0.8525, 1.655], ["O", 0.7424, 0.3763, 1.802], ["O", 0.4056, 0.3694, 3.351]], "relaxed_in": "r²SCAN+rVV10"}, "bulk_crystal": {"cell": {"a": 6.278, "b": 7.675, "c": 8.815, "alpha": 100.29, "beta": 109.63, "gamma": 112.26}, "sites": [["Na", "2i", 0.0679, 0.178, 0.4141], ["Mg", "1a", 0, 0, 0], ["Mg", "1d", 0.5, 0, 0], ["Mg", "2i", 0.3186, 0.8273, 0.3102], ["H", "2i", 0.0518, 0.5567, 0.7679], ["H", "2i", 0.1167, 0.7133, 0], ["H", "2i", 0.1992, 0.4439, 0.2296], ["S", "2i", 0.2571, 0.2582, 0.7999], ["S", "2i", 0.4359, 0.6964, 0.6534], ["O", "2i", 0.0156, 0.8319, 0.3449], ["O", "2i", 0.0987, 0.5168, 0.2141], ["O", "2i", 0.2138, 0.8542, 0.0722], ["O", "2i", 0.2337, 0.0865, 0.8756], ["O", "2i", 0.2861, 0.2509, 0.2307], ["O", "2i", 0.322, 0.7466, 0.7734], ["O", "2i", 0.4054, 0.2444, 0.6977], ["O", "2i", 0.4698, 0.8596, 0.5711]], "relaxed_in": "r²SCAN+rVV10", "starting_structure": "a calculated one from the Materials Project"}}, "ground_state": {"method": "r²SCAN+rVV10", "program": "dft", "energy_above_hull_meV_per_atom": 50, "magnetic_order": "none"}, "notes_on_the_results": {"notes": ["The layer changes its shape when it's freed, with atoms moving by up to 0.7 Å.", "Where the edges lie is less sure than the gap, since other valleys may come close.", "In HSE06, by the DFT code, at the same positions and without spin–orbit coupling, the layer's gap is 5.46 eV, direct or nearly so. The crystal's gap in HSE06 is 6.48 eV.", "The lowest empty level lies so near the vacuum's that it may be a diffuse state, which spreads out from the layer's faces. Its depth, and so the gap and the affinity, can depend much on the functional."]}, "run_times": {"this_property": ["r²SCAN+rVV10 single point, 20 runs (32 atoms): from 8 s (48 k-points) to 17 s (12 k-points, cell with vacuum) on 16 vCPUs (AMD EPYC), summing to 3.8 min.", "r²SCAN+rVV10 relaxation in a fixed cell, 9 runs (32 atoms): from 18 s (12 k-points, cell with vacuum, 7 steps) to 41 s (48 k-points, 15 steps) on 16 vCPUs (AMD EPYC), summing to 4.1 min.", "r²SCAN+rVV10 single point with band energies, 2 runs (32 atoms, 12 k-points, cell with vacuum): 17 s (bands at 14 k-points) and 26 s (bands at 48 k-points) on 16 vCPUs (AMD EPYC).", "HSE06 single point (32 atoms, 6 k-points, cell with vacuum): 27 s on 32 vCPUs (AMD EPYC).", "HSE06 single point with band energies (32 atoms, 3×3×3 k-mesh, bands at 2 k-points): 33 s on 16 vCPUs (AMD EPYC).", "Together these used 2.7 vCPU-hours."]}}